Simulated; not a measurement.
{"formula": "CdGaSbS", "space_group": "R3m", "property": "large polarons", "method": {"name": "r²SCAN+rVV10, by Fröhlich's model and Feynman's solution of it, from the band masses, the Born charges and the vibrations at Γ, with the response to a field in r²SCAN", "program": "dft", "known_error": "In our tests on six simple semiconductors and halides, the electrons' coupling lay within 20% of the value that follows from measurements in five (listed by Devreese, arXiv:cond-mat/0004497) and was half of it in CuCl (whose measured phonon we took from memory), and holes, edges of d or f bands and compounds of Pb, Bi or Po weren't tested."}, "notes": ["Spin–orbit coupling is left out. Where an edge is made of the levels of Sb, other than s levels, it can change that carrier's mass severalfold, and the other values change with the mass.", "Masses are in electron masses, at the polar phonons' energy from each band edge, and α is the Fröhlich coupling. The model leaves out short-range forces, which can trap a carrier whatever its α.", "The remaining notes are on the crystal's structure and ground state.", "Without spin–orbit coupling, a narrow gap in r²SCAN+rVV10 of a compound of Sb, Te, Hg or Tl can be too wide as well as too narrow.", "With spin–orbit coupling a gap in r²SCAN+rVV10 is usually too narrow, so it needn't be nearer the real one than the gap without."], "caution": "Some of these results are doubtful; see the notes after them.", "values": {"electron_frohlich_coupling": 0.185, "electron_polaron_binding_meV": 5.9, "electron_polaron_mass_m_e": 0.11, "hole_frohlich_coupling": 0.335, "hole_polaron_binding_meV": 11, "hole_polaron_mass_m_e": 0.39, "mean_longitudinal_polar_phonon_meV": 32}, "structure": {"cell": {"a": 4.239, "c": 20.65}, "sites": [["Cd", "3a", 0, 0, 0], ["Ga", "3a", 0, 0, 0.489], ["Sb", "3a", 0, 0, 0.8655], ["S", "3a", 0, 0, 0.3762]], "relaxed_in": "r²SCAN+rVV10", "starting_structure": "a calculated one, made by putting other elements into a structure from the Materials Project or the Crystallography Open Database and relaxing it with the learned potential PET-OMat"}, "ground_state": {"method": "r²SCAN+rVV10", "program": "dft", "energy_above_hull_meV_per_atom": 14, "magnetic_order": "none"}, "notes_on_the_results": {"notes": ["ε∞ is 9.21 and ε₀ is 12.2, and 1/ε∞ − 1/ε₀, as a mean over directions, is 0.0267. The longitudinal polar modes that screen most lie between 20 and 42 meV.", "Electrons, at Γ: the conductivity mass is 0.11, and α uses ⟨√m⟩² = 0.11. Summed over the polar modes, α is 0.18, and with a mean phonon of 32 meV the length √(ħ/2mω) is 33.2 Å. The polaron is bound by 5.9 meV, and its mass is 0.11.", "Holes, at Γ: the conductivity mass is 0.36, and α uses ⟨√m⟩² = 0.33, over 2 bands. Summed over the polar modes, α is 0.34, and with a mean phonon of 32 meV the length √(ħ/2mω) is 18.9 Å. The polaron is bound by 10.8 meV, and its mass is 0.39. With the band's anisotropy, the coupling is taken to add to the polaron's mass as α = 0.39 would in a round band. By direction and band, the masses run from about 0.050 to 3.2 or more, so one mass stands for them only roughly.", "With so narrow a calculated gap, ε∞ and a light band's mass can be far off, and the polarons' values with them."]}, "run_times": {"this_property": ["r²SCAN+rVV10 finite-difference Γ-point phonons with their ground state (4 atoms, 392 k-points): 28 s on 16 vCPUs (AMD EPYC).", "r²SCAN DFPT permittivity and Born charges with their ground state (4 atoms, 392 k-points, further k-points of its own for the field's response): 37 s on 16 vCPUs (AMD EPYC).", "r²SCAN+rVV10 single point with band energies (4 atoms, 242 k-points, bands at 56 k-points): 7 s on 4 vCPUs (AMD EPYC).", "Together these used 18 vCPU-minutes."]}}